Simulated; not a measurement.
{"formula": "Cs2LaYSe4", "space_group": "P2/m", "property": "refractive index and optical absorption", "method": {"name": "r²SCAN+rVV10 by independent particles, moved to HSE06's gap, without excitons, local fields, phonons or spin–orbit coupling", "program": "dft", "known_error": "In our tests on 54 crystals with direct gaps over 1.2 eV, it missed the refractive index measured below the gap by 3% on average, while Abbe numbers were about a quarter too high, and absorption near the edge was often only half the measured."}, "notes": ["r²SCAN+rVV10 misplaces the f levels of La, so the transitions from or to them are unreliable.", "The onsets share the error of HSE06's gap. In our tests on 150 semiconductors to which it gave 1 to 4 eV, HSE06 missed the measured gap by 0.3 eV on average, and was up to about 1 eV too narrow in ionic ones.", "The remaining notes are on the crystal's structure and ground state.", "The gap in r²SCAN+rVV10 is typically 20 to 30% too narrow, by our tests."], "caution": "Some of these results are doubtful; see the notes after them.", "structure": {"cell": {"a": 7.512, "b": 4.334, "c": 8.688, "beta": 106.69}, "sites": [["Cs", "1a", 0, 0, 0], ["Cs", "1e", 0.5, 0.5, 0], ["La", "1f", 0, 0.5, 0.5], ["Y", "1g", 0.5, 0, 0.5], ["Se", "2m", 0.2418, 0, 0.6919], ["Se", "2n", 0.2809, 0.5, 0.3119]], "relaxed_in": "r²SCAN+rVV10", "starting_structure": "a calculated one from the Alexandria database"}, "values": {"refractive_index_at_long_wavelengths": 2.25, "electronic_permittivity": 5.08, "refractive_index_at_589_nm": 2.4, "refractive_index_at_589_nm_by_polarisation": {"perpendicular to the ab plane": 2.33, "along b": 2.43, "along a": 2.44}, "birefringence_at_long_wavelengths": 0.078, "birefringence_at_589_nm": 0.109, "abbe_number": null, "onset_of_direct_absorption_at_1_per_μm_eV": 3.1, "onset_above_band_gap_eV": 0.37, "onset_of_direct_absorption_at_10_per_μm_eV": 3.36, "direct_absorption_at_589_nm_per_μm": 0, "efficiency_of_an_ideal_solar_cell_0.5_μm_thick_by_direct_absorption_percent": 3.3}, "ground_state": {"method": "r²SCAN+rVV10", "program": "dft", "energy_above_hull_meV_per_atom": 9, "magnetic_order": "none"}, "notes_on_the_results": {"notes": ["Every transition is moved up by 0.46 eV, which makes the least direct gap 2.73 eV, as in HSE06. That is also its band gap.", "The transition across r²SCAN+rVV10's least direct gap, at Γ, is forbidden or nearly so: its Kane energy 2|p|²/m is under 0.01 eV. The first transition at that point whose mean Kane energy is 1 eV or more lies 0.55 eV higher.", "Direct absorption that is under 1 per μm, but can still matter in a thick piece, begins at the least direct gap of 2.73 eV.", "Some polarisation reaches 1 per μm at 3.07 eV, and at 3.15 eV all of them do, a spread of 0.09 eV. The first polarisation lies along b and the last at 5° from c, 90° apart.", "Up to 10 eV, the mean ε₂, smoothed by 0.1 eV, has peaks of 5.5 at 4.0 eV and 8.6 at 7.0 eV.", "The mean index rises by 0.1333 from 656 to 486 nm, for an Abbe number of 10.5, which doesn't count, since the crystal absorbs at or near those wavelengths.", "Sunlight (AM1.5G) offers 3.7 mA/cm² above the band gap of 2.73 eV, of which a film 500 nm thick on a mirror, with no reflection at its front, absorbs 1.5. With only the radiative loss of a perfect absorber with that gap, a film's efficiency would be 3.3%.", "Spin–orbit coupling, which is left out, narrows the least direct gap by 0.14 eV, and may move the onsets by as much."]}, "run_times": {"this_property": ["HSE06 single point with band energies (8 atoms, 48 k-points, bands at 4 k-points): 31 s on 16 vCPUs (Intel Xeon).", "r²SCAN+rVV10 single point with independent-particle optics (8 atoms, 72 k-points, 36-point k-mesh for the optics, 116 bands, k·p interpolation between the k-points): 1.7 min on 4 vCPUs (Intel Xeon).", "r²SCAN+rVV10 single point with independent-particle optics (8 atoms, 72 k-points, 1 k-point for the optics, 34 empty bands): 47 s on 4 vCPUs (Intel Xeon).", "Together these used 18 vCPU-minutes."]}}